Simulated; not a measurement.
{"formula": "Ba2Mg5Zn5", "space_group": "Pmmm", "property": "electron–phonon coupling and superconductivity", "method": {"name": "Harmonic phonons and their coupling to the electrons by linear response in r²SCAN, without spin–orbit coupling, and then the isotropic Eliashberg equations, with an assumed μ* of 0.13, the conventional value (arXiv:cond-mat/9604124), which we take at the phonons' root mean square energy", "program": "dft", "known_error": "In our tests on 39 superconductors it gave 0.3 to 5.5 times the measured transition temperature, and typically 1.3 times, on 20 its λ was typically 1.5 times the value inferred from experiment, and a few metals that hardly superconduct, or don't, got transitions of up to 12 K."}, "notes": ["The mesh of phonons stands for a supercell 12 Å wide. The electrons' smearing of 0.4 eV, with which the phonons were calculated, can hide a weak charge-density wave. For the sums over the Fermi surface, the phonons and their coupling were interpolated onto a much denser mesh.", "Our own script gets the gap at 0 K, which is Δ and not 2Δ, from the isotropic transition by Mitrović's fit, the coherence length from that gap, and the penetration depth from λ and the plasma energy, as means over directions for a crystal without defects."], "caution": "Some of these results are doubtful; see the notes after them.", "structure": {"cell": {"a": 4.47, "b": 6.329, "c": 10.214}, "sites": [["Ba", "1a", 0, 0, 0], ["Ba", "1g", 0, 0.5, 0.5], ["Mg", "1d", 0.5, 0, 0.5], ["Mg", "4v", 0.5, 0.2557, 0.2403], ["Zn", "1f", 0.5, 0.5, 0], ["Zn", "2q", 0, 0, 0.3349], ["Zn", "2r", 0, 0.5, 0.1383]], "relaxed_in": "r²SCAN", "starting_structure": "a calculated one from the Alexandria database"}, "values": {"electron_phonon_coupling_lambda": 0.48, "lambda_by_the_element_that_moves": {"Ba": 0.11, "Mg": 0.14, "Zn": 0.22}, "three_lowest_branches_share_of_lambda_percent": 21, "most_strongly_coupled_share_of_the_zone_that_gives_half_of_lambda_percent": 48, "superconducting_temperature_K": 0.66, "superconducting_temperature_at_other_mu_star_K": {"0.10": 1.2, "0.16": 0.32}, "superconducting_temperature_anisotropic_K": 0.7, "superconducting_temperature_by_mcmillans_formula_K": 0.78, "superconducting_temperature_by_allen_and_dynes_formula_K": 0.8, "superconducting_gap_meV": 0.1, "london_penetration_depth_nm": 53, "coherence_length_nm": 840, "sommerfeld_coefficient_with_phonon_enhancement_mJ_per_K2_per_mol_of_formula_units": 22, "states_of_both_spins_at_fermi_level_per_eV_per_atom": 0.53, "plasma_energy_eV": 4.5, "root_mean_square_fermi_speed_1e6_m_per_s": 0.6, "coupling_weighted_logarithmic_mean_phonon_energy_meV": 11, "coupling_weighted_root_mean_square_phonon_energy_meV": 15, "lambda_times_mean_square_phonon_energy_meV2": 110, "phonon_energy_below_which_half_of_lambda_lies_meV": 10, "highest_phonon_energy_meV": 34}, "ground_state": {"method": "r²SCAN", "program": "dft", "energy_above_hull_meV_per_atom": 24, "magnetic_order": "none"}, "notes_on_the_results": {"notes": ["The anisotropic transition temperature is from equations that let the gap vary over the Fermi surface, and follow the density of states away from the Fermi level. At a quarter of that temperature, the middle 90% of the states at the Fermi level have gaps of 0.086 to 0.122 meV, a spread of 33% of their mean. With a transition under 1 K, that spread is unsure, and isn't among the values.", "With an eighth of the points on the mesh for the Fermi surface, λ comes out within 1%, and the transition within 0.1 K. The full mesh's density of states is within 3% of the converged one. The phonons' own mesh wasn't refined. At q = (0, 0, 0.5), q = (0, 0.5, 0), q = (0.5, 0, 0), q = (0.5, 0, 0.5), q = (0.5, 0.5, 0) and q = (0.5, 0.5, 0.5) in the reciprocal axes of the cell that is given, where a distortion would double the primitive cell, the phonons are merely interpolated, so an instability there could be missed."]}, "run_times": {"this_property": ["r²SCAN single point (12 atoms, 36 k-points): 12 s on 4 vCPUs (Intel Xeon).", "r²SCAN single point (12 atoms, 324 k-points): 12 s on 16 vCPUs (Intel Xeon).", "r²SCAN relaxation (12 atoms, 126 k-points, 4 steps): 5 s on 16 vCPUs (AMD EPYC).", "r²SCAN DFPT electron–phonon coupling with its ground state, Boltzmann resistivity and Eliashberg equations (12 atoms, 162 k-points, 6-point q-mesh, 3,072-point fine k- and q-mesh): 47 min on 60 vCPUs (Intel Xeon).", "Together these used 47 vCPU-hours."]}}